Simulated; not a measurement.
{"formula": "BaMg3(P2O7)2", "space_group": "P2_1/c", "property": "relaxed structure and formation energy", "method": {"name": "r²SCAN", "program": "dft", "known_error": "On oxides and halides in our tests, it missed measured formation enthalpies by 0.07 eV per atom and volumes by 1% on average. Its competing phases and elements may have used any of our builds. Put on one zero, their energies agreed within 0.13 meV per atom in nine of ten, but about one magnetic run in fifty ended in another state."}, "notes": ["A learned potential took the relaxation's first steps, and DFT finished it. No distortion of lower symmetry was looked for, except any that an order of spins or orbitals brings, so the crystal may be unstable against one.", "The hull is built from a list of measured and predicted phases of these elements, in the same method. Most of those were relaxed by a learned potential and then loosely by DFT, which in a few left the potential's cell as it was.", "A label such as Mg1 counts that element's sites, in the structure's order.", "The formation energy is relative to bcc Ba, hcp Mg, black P (measured enthalpies usually start from red P or else from white P, which lies higher) and O₂ molecules.", "Our list of phases has no other structure of this formula, so none was compared.", "The gap in r²SCAN is typically 20 to 30% too narrow, by our tests."], "values": {"formation_energy_eV_per_atom": -2.843, "energy_above_hull_meV_per_atom": 0, "cohesive_energy_eV_per_atom": 5.59, "band_gap_eV": 6.14, "gap_is_direct": false, "least_direct_gap_eV": 6.16, "density_g_per_cm3": 3.53, "volume_Å3_per_atom": 11.93, "magnetic_order": "none", "dimensions_of_bonding": 3, "is_polar": false, "nearest_neighbours_Å": {"P–O": 1.51, "Mg–O": 2.06, "Ba–O": 2.71}, "neighbours": {"Ba": "8 O at 2.71 to 2.83 Å [2 more O at 3.34 Å]", "Mg1": "6 O (2 at 2.06, 2 at 2.07 and 2 at 2.11 Å) [MgO₆ octahedron, angles 81 to 99°]", "Mg2": "6 O at 2.08 to 2.30 Å [MgO₆ octahedron, uneven bonds, angles 76 to 101°]", "P1 and P2": "4 O at 1.51 to 1.61 Å", "O1, O2 and O5": "1 P at 1.51 to 1.52 Å, 1 Mg at 2.06 to 2.10 Å and 1 Ba at 2.71 to 2.83 Å", "O3": "2 P at 1.61 Å (132° apart)", "O4": "1 P at 1.55 Å, 2 Mg at 2.11 and 2.30 Å and 1 Ba at 2.78 Å", "O6 and O7": "1 P at 1.52 to 1.53 Å and 2 Mg at 2.07 to 2.10 Å"}, "shortest_distances_of_other_pairs_Å": {"Mg–Mg": 3.22, "Ba–Mg": 3.8}, "lowest_mixture_of_other_formulas": [{"formula": "Mg2P2O7", "space_group": "P2_1/c", "share_of_atoms": 0.5, "formation_energy_eV_per_atom": -2.772, "structure_is_from": "the Materials Project"}, {"formula": "BaMgP2O7", "space_group": "P2_1/c", "share_of_atoms": 0.5, "formation_energy_eV_per_atom": -2.906, "structure_is_from": "the Materials Project"}], "energy_above_that_mixture_meV_per_atom": -4}, "structure": {"cell": {"a": 7.595, "b": 7.795, "c": 9.628, "beta": 112.9}, "sites": [["Ba", "2a", 0, 0, 0], ["Mg", "2b", 0.5, 0, 0], ["Mg", "4e", 0.3173, 0.1233, 0.4734], ["P", "4e", 0.1107, 0.0511, 0.6984], ["P", "4e", 0.3968, 0.7023, 0.1955], ["O", "4e", 0.091, 0.5145, 0.814], ["O", "4e", 0.1332, 0.1686, 0.5823], ["O", "4e", 0.1882, 0.635, 0.1763], ["O", "4e", 0.2374, 0.1121, 0.8595], ["O", "4e", 0.3601, 0.6274, 0.615], ["O", "4e", 0.4764, 0.5748, 0.1145], ["O", "4e", 0.4961, 0.2069, 0.1343]], "relaxed_in": "r²SCAN", "before_relaxation": {"source": "a guess, made by putting other elements into another crystal's structure, and relaxing or resizing it with learned potentials", "space_group": "P2_1/c", "cell": {"a": 7.657, "b": 7.831, "c": 9.626, "beta": 112.74}, "sites": [["Ba", "2a", 0, 0, 0], ["Mg", "2b", 0.5, 0, 0], ["Mg", "4e", 0.3187, 0.1215, 0.4746], ["P", "4e", 0.1123, 0.0461, 0.6978], ["P", "4e", 0.3995, 0.7034, 0.1966], ["O", "4e", 0.088, 0.5093, 0.8157], ["O", "4e", 0.1359, 0.1648, 0.5828], ["O", "4e", 0.191, 0.6389, 0.1744], ["O", "4e", 0.2369, 0.1047, 0.8587], ["O", "4e", 0.3644, 0.6272, 0.6162], ["O", "4e", 0.4799, 0.575, 0.1171], ["O", "4e", 0.4956, 0.2076, 0.1332]]}}, "notes_on_the_results": {"notes": ["Through its 8 O, Ba shares edges with 4 Mg and 2 P, and corners with 2 Mg and 4 P. Through its 6 O, Mg1 shares edges with 2 Ba and 2 Mg, and corners with 6 P. Through its 6 O, Mg2 shares edges with 1 Ba and 2 Mg, and corners with 1 Ba and 6 P. Through its 4 O, P1 shares an edge with 1 Ba, and corners with 1 Ba, 4 Mg and 1 P (P–O–P 132°). Through its 4 O, P2 shares corners with 1 Ba, 5 Mg and 1 P (P–O–P 132°).", "The relaxed crystal is itself among the listed phases, one built by analogy with a form of BaMn₃P₄O₁₄.", "No moments survive from a start with parallel spins.", "The band gap is indirect, from a point near k = (0.22, 0, −0.45) to Γ. The least direct gap lies at Γ. Here k is in the reciprocal axes of the conventional cell."]}, "run_times": {"relaxation_and_ground_state": ["The learned potential PET-MAD, first guess at the structure, which DFT may not use (44 atoms): 29 s on 4 vCPUs (AMD EPYC).", "r²SCAN single point, 2 runs (44 atoms): 15 s (3×3×3 k-mesh, spin-polarised) and 20 s (80 k-points) on 16 vCPUs (AMD EPYC).", "r²SCAN relaxation (44 atoms, 3×3×3 k-mesh, 5 steps): 15 s on 16 vCPUs (AMD EPYC).", "r²SCAN single point with band energies, 2 runs (44 atoms, 3×3×3 k-mesh): 16 s (bands at 15 k-points) and 27 s (bands at 76 k-points) on 16 vCPUs (AMD EPYC).", "Together these used 27 vCPU-minutes."]}}